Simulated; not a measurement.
{"formula": "Li2FeP2O7", "space_group": "C2/c", "property": "refractive index and optical absorption", "method": {"name": "r²SCAN+U by independent particles, moved to HSE06's gap, without excitons, local fields, phonons or spin–orbit coupling", "program": "dft", "known_error": "We have no test on magnets, and in our tests on 54 other crystals with direct gaps over 1.2 eV, it missed the refractive index measured below the gap by 3% on average."}, "notes": ["In a magnet one shift for all transitions is crude, and those within an ion's own shell, which colour many such crystals, are missing.", "The onsets share the error of HSE06's gap. In our tests on 44 magnetic insulators of 3d metals, HSE06 missed the measured gap, mostly an edge of absorption, by 0.7 eV on average, and was usually too wide.", "Coordinates of k are in the reciprocal axes of the conventional cell.", "The remaining notes are on the crystal's structure and ground state.", "In our tests on oxides, the gap in r²SCAN with a U missed measured ones by 0.5 eV on average, and was about as often too wide as too narrow.", "r²SCAN+U can choose the wrong magnetic order, or give one to a crystal that really has none."], "caution": "The crystal's structure or ground state is in some doubt; see the notes after the results.", "values": {"refractive_index_at_long_wavelengths": 1.57, "electronic_permittivity": 2.47, "refractive_index_at_589_nm": 1.59, "birefringence_at_long_wavelengths": 0.007, "birefringence_at_589_nm": 0.007, "abbe_number": 60, "onset_of_direct_absorption_at_1_per_μm_eV": 5.73, "onset_above_band_gap_eV": 1.42, "onset_of_direct_absorption_at_10_per_μm_eV": 6.75, "direct_absorption_at_589_nm_per_μm": 0, "efficiency_of_an_ideal_solar_cell_0.5_μm_thick_by_direct_absorption_percent": 0.0}, "structure": {"cell": {"a": 15.365, "b": 4.978, "c": 8.818, "beta": 115.25}, "sites": [["Li", "8f", 0.1902, 0.145, 0.052], ["Fe", "4a", 0, 0, 0], ["P", "8f", 0.1032, 0.3653, 0.3155], ["O", "4e", 0, 0.5179, 0.25], ["O", "8f", 0.1016, 0.1522, 0.4393], ["O", "8f", 0.1059, 0.233, 0.1608], ["O", "8f", 0.1783, 0.4228, 0.8912]], "relaxed_in": "r²SCAN+U (U = 2.5 eV on Fe)", "starting_structure": "a calculated one from the Materials Project"}, "ground_state": {"method": "r²SCAN+U", "program": "dft", "energy_above_hull_meV_per_atom": 21, "magnetic_order": "antiferromagnetic"}, "notes_on_the_results": {"notes": ["Every transition is moved up by 0.81 eV, which makes the least direct gap 4.32 eV, as in HSE06. That is also its band gap, to within 0.02 eV.", "The transition across r²SCAN+U's least direct gap, at the zone-boundary point k = (0.5, 0.5, −0.5), is forbidden or nearly so: its Kane energy 2|p|²/m is under 0.01 eV. No transition at that point up to 3.0 eV higher has a mean Kane energy of 1 eV.", "Direct absorption that is under 1 per μm, but can still matter in a thick piece, begins at the least direct gap of 4.32 eV.", "Some polarisation reaches 1 per μm at 5.71 eV, and at 6.57 eV all of them do, a spread of 0.87 eV. The first polarisation lies along c and the last perpendicular to the bc plane, 89° apart. In between, the strongest absorption falls back to 1.2 per μm, at 6.42 eV.", "Up to 11 eV, the mean ε₂, smoothed by 0.1 eV, has peaks of 0.78 at 6.9 eV and 1.1 at 7.9 eV.", "The remaining notes are on the crystal's structure and ground state.", "Another structure of this formula, one from the Materials Project in space group P2_1/c, lies 21 meV per atom below the crystal."]}, "run_times": {"this_property": ["HSE06 single point with band energies (24 atoms, 30 k-points, bands at 6 k-points, spin-polarised): 39 s on 16 vCPUs (AMD EPYC).", "r²SCAN+U single point with independent-particle optics (24 atoms, 144 k-points, 152 bands, k·p interpolation between the k-points, spin-polarised): 3.9 min on 16 vCPUs (Intel Xeon).", "r²SCAN+U single point with independent-particle optics (24 atoms, 144 k-points, 1 k-point for the optics, 50 empty bands, spin-polarised): 45 s on 16 vCPUs (AMD EPYC).", "Together these used 84 vCPU-minutes."]}}